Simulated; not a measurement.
{"formula": "La7Ni3", "space_group": "P6_3mc", "property": "optical response and colour of a metal", "method": {"name": "r²SCAN", "program": "dft", "known_error": "In our tests on 21 metals, its reflectance near 633 nm missed the measured one by 4 percentage points in the median, but by 19 to 28 in copper, TiN and AuAl₂, and in an earlier test by 38 in VN."}, "notes": ["The spectrum is that of independent particles, without local fields or spin–orbit coupling. The free electrons' damping isn't calculated, but taken as 0.1 eV. The transitions between bands are smeared by 0.1 eV, and their lifetimes, which would smooth peaks and dips, are left out.", "A reflectance is a flat surface's at normal incidence, and the colour is that of its mirror reflection in daylight. They and ε are means over polarisations. The film is free-standing and has that mean ε, and the sunlight is AM1.5G. The sphere is far smaller than the wavelength, and a value for a range is a mean over photon energy.", "r²SCAN misplaces the f levels of La, so the transitions from or to them are unreliable.", "The lowest plasmon is taken as the first energy at which ε₁ rises through zero with an ε₂ under 2, or under 5 if that zero is sharp. The strongest peak of energy loss can lie far higher. Over 8 eV ε₁ often grazes zero, so the plasmon can be many eV wide, and another zero could have counted. Its energy hasn't been tested against measurement."], "values": {"unscreened_plasma_energy_of_free_electrons_eV": 1.86, "least_unscreened_plasma_energy_over_polarisations_eV": 1.72, "polarisation_of_plasmon_and_onset": "along c", "lowest_plasmon_eV": 10.43, "interband_onset_eV": null, "reflectance_percent": {"450 nm": 57, "550 nm": 65, "633 nm": 64, "650 nm": 64}, "permittivity_at_633_nm": {"ε1": -9.1, "ε2": 21}, "interband_ε2": {"0.5 eV": 121, "0.75 eV": 77, "1 eV": 53, "1.25 eV": 40, "1.5 eV": 29, "2 eV": 21, "3 eV": 11, "5 eV": 5.1}, "plasmonic_quality_−ε1/ε2_at_633_nm": 0.43, "colour_CIELAB": {"L*": 84, "a*": -2, "b*": 5, "C*": 6}, "sunlight_absorbed_by_an_opaque_piece_percent": 33, "daylight_through_a_10_nm_film_percent": 23, "width_of_hyperbolic_range_eV": 0.0, "absorption_of_a_small_sphere_in_water_um2_per_um3": {"400 to 700 nm": 18, "700 to 1350 nm": 4.0}, "mean_interband_ε2_from_800_to_2500_nm": 59}, "structure": {"cell": {"a": 10.026, "c": 6.533}, "sites": [["La", "2b", "1/3", "2/3", 0], ["La", "6c", 0.1257, 0.8743, 0.2274], ["La", "6c", 0.4627, 0.5373, 0.546], ["Ni", "6c", 0.1873, 0.8127, 0.7703]], "relaxed_in": "r²SCAN", "starting_structure": "a measured one from the Crystallography Open Database"}, "ground_state": {"method": "r²SCAN", "program": "dft", "energy_above_hull_meV_per_atom": 0, "magnetic_order": "none"}, "notes_on_the_results": {"notes": ["The free electrons' plasma energy is 1.86 eV (1.7 across c and 2.1 along c). The plasmon is given for light polarised along c, where the crystal conducts best. With the transitions between bands, the lowest plasmon lies at 10.43 eV, where that polarisation's ε₁ rises through zero and ε₂, with the free electrons' part, is 0.82.", "For light polarised along c, the ε₂ of the transitions between bands is already over 1 at 0.3 eV, the lowest energy that is looked at, so no onset is given. A clear window, in which it stays under 1 just above the plasmon, is looked for only where the plasmon lies under 5 eV.", "At 633 nm, depending on the polarisation, it reflects 66% across c and 60% along c, a contrast of 6 points.", "The absorption of a small sphere of it in water has no strong, clear peak between 0.5 and 5 eV, but rises to 98 μm² per μm³ by 5 eV. The sphere's plasmon needs ε₁ near −3.5 and a small ε₂."]}, "run_times": {"this_property": ["r²SCAN single point with independent-particle optics (20 atoms, 175 k-points, 352 empty bands): 94 min on 16 vCPUs (AMD EPYC)."]}}